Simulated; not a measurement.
{"formula": "Tl3WO7", "space_group": "Cmcm", "property": "Bader charges", "method": {"name": "r²SCAN, with Bader's analysis of the density", "program": "our DFT code", "known_error": "In our tests on over 100 crystals, our DFT code's and VASP's mean charges of an element differed by 0.01 e in the median, and by about 0.3 e at most, in perchlorates, where our DFT code's match a calculation with all the electrons."}, "notes": ["Sites are numbered by element in the order of the structure's list, and are given only where an element's atoms differ by 0.05 e or more.", "A Bader charge is not an oxidation state: in a salt it's usually smaller, and in an alloy it also counts how the atoms share the space.", "Our own script averages the atoms' charges, and gives any maximum of the density on a bond between two like atoms of a non-metal or metalloid to those atoms.", "Electrons between the atoms, as in an electride, count as an atom's unless the density has a maximum there.", "The values leave out spin–orbit coupling."], "structure": {"cell": {"a": 10.708, "b": 7.563, "c": 7.536}, "sites": [["Tl", "4c", 0, 0.4746, 0.25], ["Tl", "8d", 0.25, 0.25, 0], ["W", "4c", 0, 0.9959, 0.25], ["O", "4a", 0, 0, 0], ["O", "8e", 0.3584, 0, 0], ["O", "8g", 0.1237, 0.1892, 0.25], ["O", "8g", 0.1289, 0.8288, 0.25]], "relaxed_in": "r²SCAN", "starting_structure": "a calculated one from the Alexandria database"}, "values": {"mean_charges_e": {"Tl": 1.51, "W": 3.15, "O": -1.1}, "charges_of_unlike_sites_e": {"Tl1": 1.34, "Tl2": 1.6, "O1": -1.18, "O2": -0.99, "O3": -1.15, "O4": -1.12}, "mean_basin_volumes_Å3": {"Tl": 17.5, "W": 8.6, "O": 13.1}}, "ground_state": {"method": "r²SCAN", "program": "our DFT code", "energy_above_hull_meV_per_atom": 39, "magnetic_order": "none"}, "run_times": {"this_property": ["Our DFT code, r²SCAN single point with Bader charges (22 atoms, 300 k-points): 29 s on 16 vCPUs (Intel Xeon)."]}}